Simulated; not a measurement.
{"formula": "PuTiF6", "space_group": "P-1", "property": "orbital make-up of the electronic states", "method": {"name": "r²SCAN+U (U = 1 eV on Pu and 1.4 eV on Ti), with Löwdin's projections of the states", "program": "dft", "known_error": "We haven't tested it with a U on an f shell, and without a U another choice of orbitals often changes a share by 10 to 60% of itself, and typically moves a centre by 0.1 eV, or by 0.3 for an early metal's d and 0.7 for a metal's p."}, "notes": ["The DFT code projects the states on free atoms' orbitals, made orthogonal by Löwdin's method, and our own script averages over energy, so counts and shares are approximate.", "A shell's centre is the mean energy of the middle 80% of its filled states, over all its element's atoms, and its marks are the means around their 10% and 90% points. Its count includes its share of the bonds, so a formally empty shell has one too.", "What a shell has below the lowest energy that is counted, as in the 2s bands of N, O and F, is left out, so its count can be short.", "Energies are from the valence-band top, and states are counted down to −12 eV. A shell may have gaps between its marks, so its centre is a mean and needn't be a level. Weight in a distant band can pull a mark far out, and the centre too.", "The U lowers the filled states of the shell that it acts on and raises the empty ones, so these figures depend on its size.", "In reality the 5f states of Pu are much changed by spin–orbit coupling and by correlation, which are left out, so their figures are only a rough guide.", "The shares of the highest filled and the lowest empty state are means over any states that are degenerate with them. Those within 0.3 eV can differ, since a flatter band nearby can outweigh that state.", "The rest of the states lies in shells that aren't named, such as most elements' outer s, or in no orbital, as between the atoms. Most metals' empty p shells aren't projected on, so their neighbours' counts and shares take in part of that weight.", "The d shell of Pu is wide enough to take in part of the neighbours' states, so its weight in the filled states can be too high.", "The remaining notes are on the crystal's structure and ground state.", "In our tests on five chlorides and bromides, the gap in r²SCAN with a U was up to 1.5 eV too narrow. We have tested no fluoride, whose gap may be several eV too narrow.", "r²SCAN+U can choose the wrong magnetic order, or give one to a crystal that really has none."], "caution": "The crystal's structure or ground state is in some doubt; see the notes after the results.", "values": {"filled_shells": {"Pu 6d": {"electrons_per_atom": 0.8, "centre_eV": -6.34, "lower_mark_eV": -7.2, "upper_mark_eV": -5.2}, "Pu 5f": {"electrons_per_atom": 5.2, "centre_eV": -0.82, "lower_mark_eV": -2.9, "upper_mark_eV": -0.3}, "Ti 3d": {"electrons_per_atom": 1.9, "centre_eV": -3.65, "lower_mark_eV": -7.1, "upper_mark_eV": -0.1}, "F 2p": {"electrons_per_atom": 5.5, "centre_eV": -5.77, "lower_mark_eV": -7.0, "upper_mark_eV": -4.9}}, "shares_within_0.3_eV_of_the_valence_band_top_percent": {"Ti 3d": 60, "Pu 5f": 28, "F 2p": 10, "Pu 6d": 1, "the rest": 1}, "shares_within_0.3_eV_of_the_conduction_band_bottom_percent": {"Pu 5f": 76, "Ti 3d": 18, "F 2p": 4, "the rest": 2}, "shares_of_the_highest_filled_state_percent": {"Ti 3d": 72, "F 2p": 14, "Pu 5f": 11, "the rest": 2}, "shares_of_the_lowest_empty_state_percent": {"Pu 5f": 72, "Ti 3d": 24, "F 2p": 2, "the rest": 2}, "other_spins_edge_below_the_valence_band_top_eV": 4.61, "other_spins_edge_above_the_conduction_band_bottom_eV": 0.98, "top_and_bottom_have_opposite_spins": false}, "structure": {"cell": {"a": 5.299, "b": 5.364, "c": 6.03, "alpha": 91, "beta": 116, "gamma": 119.04}, "sites": [["Pu", "1a", 0, 0, 0], ["Ti", "1g", 0, 0.5, 0.5], ["F", "2i", 0.1259, 0.2756, 0.7226], ["F", "2i", 0.1453, 0.4073, 0.2725], ["F", "2i", 0.4588, 0.8639, 0.738]], "relaxed_in": "r²SCAN+U (U = 1 eV on Pu and 1.4 eV on Ti)", "starting_structure": "a calculated one from the Alexandria database"}, "ground_state": {"method": "r²SCAN+U", "program": "dft", "energy_above_hull_meV_per_atom": 94, "magnetic_order": "ferromagnetic", "kind_of_order_is_decided_in_this_method": false}, "notes_on_the_results": {"notes": ["The remaining notes are on the crystal's structure and ground state.", "The crystal's relaxation moved far from the starting structure.", "The crystal's relaxation began in space group Fm-3m with 8 atoms in the primitive cell, and didn't keep that symmetry.", "The ground state's moments on plutonium are the spins alone, without the orbital moments that spin–orbit coupling brings. The real moments on plutonium, and their order, may be quite different, or they may vanish.", "The magnetic order is undecided, since the lowest states are too close to rank with confidence.", "The electrons with a U may settle in several states, and this is the lowest that a search found in this cell. An order of f orbitals can distort a crystal far more here than it really does."]}, "run_times": {"this_property": ["r²SCAN+U single point with density of states (8 atoms, 210 k-points, 2,002-point k-mesh for the density of states, spin-polarised): 2.0 min on 16 vCPUs (Intel Xeon)."]}}